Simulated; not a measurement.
{"formula": "Cs2ZnGe3Te8", "space_group": "P2_12_12_1", "property": "relaxed structure and ground state", "method": {"name": "vdW-DF-cx", "program": "VASP 6.6.1", "in_general": "The crystal is relaxed with density functional theory in VASP, a plane-wave PAW code, using vdW-DF-cx, a nonlocal van der Waals functional, with spin. DFT starts from a learned potential's guess (PET-MAD or PET-OMat) where that lies near the starting structure, and from the starting structure too where the guess goes far. A few collinear magnetic orders are tried wherever a moment survives, and the relaxation keeps the starting symmetry unless such an order lowers it. All this is at 0 K, for perfectly ordered crystals, without zero-point energy, spin–orbit coupling or a Hubbard U. VASP gives the energies, forces and stresses, and our own optimiser moves the atoms and the cell, with the stress corrected for the finite cutoff.", "caveats": ["Spin–orbit coupling, which is left out, may narrow or close this gap. In our tests on 257 tellurides, pooled over methods from PBE and r²SCAN to hybrids and G₀W₀, it took 0.2 eV off the gap in the median, and up to 0.6."]}, "structure": {"cell": {"a": 8.121, "b": 12.911, "c": 18.717}, "sites": [["Cs", "4a", 0.2498, 0.1093, 0.4511], ["Cs", "4a", 0.2326, 0.8202, 0.3487], ["Zn", "4a", 0.0143, 0.0022, 0.1564], ["Ge", "4a", -0.0002, 0.51, 0.8487], ["Ge", "4a", 0.2287, 0.5766, 0.5192], ["Ge", "4a", 0.2472, 0.5607, 0.1744], ["Te", "4a", 0.01, 0.8738, 0.5445], ["Te", "4a", 0.0151, 0.8769, 0.7595], ["Te", "4a", 0.0273, 0.1223, 0.2718], ["Te", "4a", 0.0417, 0.1292, 0.045], ["Te", "4a", 0.2364, 0.374, 0.5404], ["Te", "4a", 0.2397, 0.3739, 0.3412], ["Te", "4a", 0.2454, 0.1388, 0.6523], ["Te", "4a", 0.2621, 0.3585, 0.1542]], "relaxed_in": "vdW-DF-cx", "starting_structure": "a measured one from the Crystallography Open Database", "before_relaxation": {"space_group": "P2_12_12_1", "cell": {"a": 8.134, "b": 13.114, "c": 18.826}, "sites": [["Cs", "4a", 0.2474, 0.1158, 0.4498], ["Cs", "4a", 0.2467, 0.8198, 0.3487], ["Zn", "4a", 0.0118, 0.0002, 0.1543], ["Ge", "4a", 0.004, 0.5141, 0.847], ["Ge", "4a", 0.2366, 0.57, 0.517], ["Ge", "4a", 0.2428, 0.5558, 0.1761], ["Te", "4a", 0.0087, 0.8841, 0.5472], ["Te", "4a", 0.0134, 0.8905, 0.7621], ["Te", "4a", 0.0201, 0.1203, 0.268], ["Te", "4a", 0.0296, 0.1245, 0.0426], ["Te", "4a", 0.2394, 0.3754, 0.5457], ["Te", "4a", 0.2402, 0.3736, 0.3427], ["Te", "4a", 0.2434, 0.1342, 0.6518], ["Te", "4a", 0.2457, 0.3614, 0.1473]]}}, "values": {"volume_Å3_per_atom": 35.05, "density_g_per_cm3": 5.31, "formation_energy_eV_per_atom": -0.385, "band_gap_eV": 0.35, "least_direct_gap_eV": 0.36, "magnetic_order": "none"}, "measured": ["Measured at an unlisted temperature: a = 8.134 Å, b = 13.114 Å and c = 18.826 Å (Morris et al., Chemistry of Materials, 2013; COD 4001808). The relaxed volume is 2.3% smaller. In the measured cell, the relaxed fractional coordinates put every atom within 0.19 Å of its measured place."], "notes_on_the_results": {"notes": ["Relaxed Cs₂ZnGe₃Te₈: space group P2_12_12_1, 56 atoms in the primitive cell, 35.05 Å³ per atom, 5.31 g/cm³", "Neighbours: Cs1 has 9 Te at 3.79 to 4.18 Å. Cs2 has 10 Te at 3.72 to 4.48 Å, 1 Cs at 4.20 Å and 1 Ge at 4.48 Å [1 more Te at 4.72 Å]. Zn has 4 Te (1 at 2.65, 2 at 2.66 and 1 at 2.67 Å) [ZnTe₄ tetrahedron, angles 98 to 118°]. Ge1, Ge2 and Ge3 have 4 Te at 2.57 to 2.66 Å [GeTe₄ tetrahedron, angles 98 to 117°]. Te1 and Te5 have 2 Ge at 2.65 to 2.66 Å (80 to 99° apart) and 3 Cs at 3.81 to 4.18 Å. Te2 and Te8 have 2 Ge at 2.63 to 2.66 Å (80 to 97° apart) and 2 Cs at 3.98 to 4.13 Å. Te3 and Te4 have 1 Ge at 2.57 to 2.59 Å, 1 Zn at 2.66 Å (Ge–Te–Zn 96 to 97°) and 3 Cs at 3.82 to 4.48 Å. Te6 has 1 Ge at 2.60 Å, 1 Zn at 2.65 Å (Ge–Te–Zn 106°) and 1 Cs at 3.99 Å. Te7 has 1 Ge at 2.59 Å, 1 Zn at 2.67 Å (Ge–Te–Zn 97°) and 2 Cs at 3.72 and 3.79 Å. The shortest Ge–Ge distance is 3.41 Å and Zn–Ge 3.89 Å.", "Formation energy: −0.385 eV per atom, from bcc Cs (space group Im-3m), hcp Zn (space group P6_3/mmc), Ge (space group Fd-3m) and trigonal Te (space group P3_121).", "Magnetism: no moments survive from a start with parallel spins.", "Band gap (vdW-DF-cx): 0.35 eV, indirect, from Γ to a point near k = (0, 0.22, 0). At their nearest, the two edges' k-points lie 0.11 Å⁻¹ apart. The least direct gap is 0.36 eV, at Γ. Spin–orbit coupling, which is left out, may narrow or close this gap. In our tests on 257 tellurides, pooled over methods from PBE and r²SCAN to hybrids and G₀W₀, it took 0.2 eV off the gap in the median, and up to 0.6. Here k is in the reciprocal axes of the conventional cell."]}, "run_times": {"this_calculation": ["The learned potential PET-MAD, first guess at the structure, which DFT may not use (56 atoms): 23 s on 4 vCPUs (AMD EPYC).", "VASP, vdW-DF-cx single point, 2 runs (56 atoms): 11 min (4 k-points, spin-polarised, light settings) and 30 min (16 k-points) on 32 vCPUs (AMD EPYC).", "The learned potential PET-OMat, finite-difference Hessian to precondition DFT's relaxation, 2 runs (56 atoms): 23 to 28 s each on 4 vCPUs (AMD EPYC).", "VASP, vdW-DF-cx relaxation, 2 runs (56 atoms): 60 min (6 k-points, 8 steps) and 92 min (12 k-points, 4 steps) on 32 vCPUs (AMD EPYC).", "VASP, vdW-DF-cx single point with band energies (56 atoms, 12 k-points, bands at 50 k-points): 2.1 h on 32 vCPUs (AMD EPYC).", "Together these used 169 vCPU-hours."]}}